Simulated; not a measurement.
{"formula": "Na2Pb(OH)6", "space_group": "R-3", "property": "refractive index and optical absorption", "method": {"name": "r²SCAN+rVV10 by independent particles, moved to HSE06's gap, without excitons, local fields, phonons or spin–orbit coupling", "program": "dft", "known_error": "In our tests on 54 crystals with direct gaps over 1.2 eV, it missed the refractive index measured below the gap by 3% on average, while Abbe numbers were about a quarter too high, and absorption near the edge was often only half the measured."}, "notes": ["Local fields would lower the index and the absorption most for light polarised perpendicular to its layers. In our tests on four layered semiconductors, that index less the one within the layers was 0.2 to 0.6 too high, so a large birefringence may be half the real one, and a small one many times too small or of the wrong sign. If p, d or f levels of Pb form a band edge, spin–orbit coupling mixes them, which can shrink the spread between polarisations.", "The onsets share the error of HSE06's gap. In our tests on 150 semiconductors to which it gave 1 to 4 eV, HSE06 missed the measured gap by 0.3 eV on average, and was up to about 1 eV too narrow in ionic ones.", "The remaining notes are on the crystal's structure and ground state.", "The gap in r²SCAN+rVV10 is typically 20 to 30% too narrow, by our tests."], "values": {"refractive_index_at_long_wavelengths": 1.69, "electronic_permittivity": 2.86, "refractive_index_at_589_nm": 1.73, "refractive_index_at_589_nm_by_polarisation": {"across c": 1.75, "along c": 1.68}, "birefringence_at_long_wavelengths": 0.048, "birefringence_at_589_nm": 0.066, "abbe_number": 28, "onset_of_direct_absorption_at_1_per_μm_eV": 4.15, "onset_above_band_gap_eV": 0.15, "onset_of_direct_absorption_at_10_per_μm_eV": 4.68, "direct_absorption_at_589_nm_per_μm": 0, "efficiency_of_an_ideal_solar_cell_0.5_μm_thick_by_direct_absorption_percent": 0.0}, "structure": {"cell": {"a": 5.957, "c": 14.011}, "sites": [["Na", "6c", 0, 0, 0.3324], ["Pb", "3a", 0, 0, 0], ["O", "18f", 0.002, 0.3101, 0.0836], ["H", "18f", 0.0419, 0.2874, 0.1486]], "relaxed_in": "r²SCAN+rVV10", "starting_structure": "a calculated one, made by putting other elements into a structure from the Materials Project or the Crystallography Open Database and relaxing it with the learned potential PET-OMat"}, "ground_state": {"method": "r²SCAN+rVV10", "program": "dft", "energy_above_hull_meV_per_atom": 0, "magnetic_order": "none"}, "notes_on_the_results": {"notes": ["Every transition is moved up by 1.14 eV, which makes the least direct gap 4.15 eV, as in HSE06. The band gap in HSE06 is 4.00 eV, and without phonons nothing is absorbed between the two.", "The transition across r²SCAN+rVV10's least direct gap, at Γ, is allowed: its Kane energy 2|p|²/m is 2.87 eV, as a mean over polarisations (4.3 across c and 0.00 along c). That is summed over the 2 transitions within about 0.03 eV of the lowest.", "Some polarisation reaches 1 per μm at 4.15 eV, and at 4.84 eV all of them do, a spread of 0.68 eV. By axis, it is first reached at 4.15 eV across c and 4.84 eV along c.", "Up to 11 eV, the mean ε₂, smoothed by 0.1 eV, has peaks of 1.7 at 6.0 eV, 3.9 at 7.0 eV, 2.1 at 8.6 eV and 2.6 at 10.2 eV."]}, "run_times": {"this_property": ["HSE06 single point with band energies (15 atoms, 4×4×4 k-mesh, bands at 1 k-point): 14 s on 16 vCPUs (Intel Xeon).", "r²SCAN+rVV10 single point with independent-particle optics (15 atoms, 5×5×5 k-mesh, 74 bands, k·p interpolation between the k-points): 37 s on 4 vCPUs (Intel Xeon).", "r²SCAN+rVV10 single point with independent-particle optics (15 atoms, 5×5×5 k-mesh, 1 k-point for the optics, 22 empty bands): 8 s on 4 vCPUs (Intel Xeon).", "Together these used 6.7 vCPU-minutes."]}}